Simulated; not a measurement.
{"formula": "Ni2MnGa", "space_group": "Fm-3m", "property": "surface energy and work function", "of": {"face": "(1 0 0)", "termination": "half a plane of MnGa, with 2 Ni at 1.44 Å beneath it as cut"}, "method": {"name": "r²SCAN on a slab", "program": "dft", "known_error": "In our r²SCAN tests on four faces of Fe and Ni, work functions were 0.25 to 1.0 eV too low, and Fe's mean surface energy matched measurement; other magnets' are untested."}, "notes": ["The slab was started in the crystal's magnetic order, and no other was tried at the face.", "The surface stress is rough: in our test on one face of a metal, it went from 0.8 to 1.9 N/m with the mesh and the thickness.", "The moments are sizes, for each element's outermost atoms, however deep those lie. Each is within a sphere whose radius is about 0.4 of its atom's shortest bond, so a change in that bond at the face changes the value by that alone.", "The cut leaves half of one plane on each side, and a face that ends in a whole plane can have very different values.", "The cut breaks 24.0 Mn–Ga (2.88 Å), 24.0 Ni–Ga (2.50 Å), 24.0 Ni–Mn (2.50 Å) and 12.0 Ni–Ni (2.88 Å) bonds per nm², for the two new faces together.", "The slab is bare and stoichiometric. A learned potential (PET-OMat) chose its cut and starting positions, from which r²SCAN relaxed it. A reconstruction may have been missed, and no other thickness was tried.", "The remaining notes are on the crystal's structure and ground state.", "A real form can lie above another if it is made at high pressure or temperature. DFT can also misrank two forms, as r²SCAN puts rutile above anatase, and hcp Co above bcc.", "r²SCAN can give a metal moments that are too large, or that the real one lacks, and can choose the wrong order."], "caution": "The crystal's structure or ground state is in some doubt; see the notes after the results.", "values": {"surface_energy_J_per_m2": 2.16, "work_function_eV": 3.99, "tensile_surface_stress_averaged_over_directions_N_per_m": 3.3, "outer_atoms_move_out_from_slab_middle_A": {"Mn": -0.03, "Ga": -0.16}, "moment_within_spheres_of_topmost_atoms_μB": {"Mn": 4.04, "Ni": 0.58}, "their_moment_within_spheres_in_the_crystal_μB": {"Mn": 3.65, "Ni": 0.56}}, "structure": {"cell": {"a": 5.769}, "sites": [["Ni", "8c", 0.25, 0.25, 0.25], ["Mn", "4a", 0, 0, 0], ["Ga", "4b", 0.5, 0.5, 0.5]], "relaxed_in": "r²SCAN", "starting_structure": "a calculated one from the Materials Project", "slab": {"atoms": 32, "thickness_A": 11.5, "surface_cell": {"a": 5.77, "b": 5.77, "gamma": 90.0}}}, "ground_state": {"method": "r²SCAN", "program": "dft", "energy_above_hull_meV_per_atom": 11, "magnetic_order": "ferromagnetic"}, "notes_on_the_results": {"notes": ["Another cut of this face gives 2.12 J/m², as the mean of its two sides.", "The remaining notes are on the crystal's structure and ground state.", "The crystal lies 11 meV per atom above another structure of this formula, one from the Materials Project in space group I4/mmm."]}, "run_times": {"this_property": ["The learned potential PET-OMat, first guess at the structure, which DFT may not use (4 atoms): 10 s on 4 vCPUs (AMD EPYC).", "The learned potential PET-OMat, screening and relaxations of candidate slabs, 3 runs (at most 96 atoms): from 24 s (1 face) to 83 s (7 faces) on 16 vCPUs, summing to 2.2 min.", "r²SCAN relaxation in a fixed cell, 6 runs (spin-polarised, cell with vacuum, 4 steps): from 25 s (16 atoms, 81 k-points) to 1.9 min (32 atoms, 54 k-points) on 16 vCPUs (AMD EPYC), summing to 5.7 min.", "r²SCAN single point, 8 runs (spin-polarised): from 26 s (8 atoms, 2,300 k-points) to 2.5 min (32 atoms, 112 k-points, cell with vacuum) on 16 vCPUs (AMD EPYC), summing to 9.2 min.", "r²SCAN single point, 3 runs (4 atoms, spin-polarised): from 56 s (3,920 k-points) to 2.1 min (4,480 k-points) on 4 vCPUs (AMD EPYC), summing to 4.0 min.", "Together these used 4.8 vCPU-hours.", "These runs were for 6 cuts of its faces together."]}}